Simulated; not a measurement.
{"formula": "Ba4As2P", "space_group": "I-42d", "property": "plasma frequency and Fermi velocity", "method": {"name": "r²SCAN+rVV10", "program": "The DFT code and BoltzTraP2 26.3.1", "known_error": "In our tests on 28 metals, its plasma frequencies missed the measured ones by 13% in the median and were mostly too high, most of all in the magnets Fe and FeSn, at 1.7 and 2.6 times the measured."}, "notes": ["BoltzTraP2 interpolated the bands from 349 irreducible k-points. The sums over the Fermi surface are at 300 K, without spin–orbit coupling. The plasma frequency is Drude's, unscreened. All electrons are taken to have one mean free path λ, which isn't calculated. Correlations that make electrons heavier are left out.", "These are the figures of the magnetic order that is given, and can change much with that order."], "caution": "The crystal's structure or ground state is in some doubt; see the notes after the results.", "values": {"plasma_frequency_eV": 1.33, "rms_fermi_velocity_1e5_m_per_s": 1.46, "resistivity_times_mean_free_path_1e-16_ohm_m2": 47.9, "lowest_plasma_frequency_eV": 1.33, "highest_plasma_frequency_eV": 1.34, "resistivity_times_mean_free_path_along_best_axis_1e-16_ohm_m2": 47.5, "resistivity_times_mean_free_path_along_worst_axis_1e-16_ohm_m2": 48.1, "spin_polarisation_of_current_percent": -12}, "structure": {"cell": {"a": 9.837, "c": 9.874}, "sites": [["Ba", "16e", 0.07, 0.181, 0.3014], ["As", "8d", 0.376, 0.25, 0.125], ["P", "4a", 0, 0, 0]], "relaxed_in": "r²SCAN+rVV10", "starting_structure": "a calculated one from the Alexandria database"}, "ground_state": {"method": "r²SCAN+rVV10", "program": "dft", "energy_above_hull_meV_per_atom": 53, "magnetic_order": "ferromagnetic", "kind_of_order_is_decided_in_this_method": false}, "notes_on_the_results": {"notes": ["The plasma frequency is 1.33 eV in the ab plane and 1.34 along c, with a root mean square of 1.33.", "The resistivity times λ is 48.1 × 10⁻¹⁶ Ω m² in the ab plane and 47.5 along c, with a harmonic mean of 47.9.", "The mean plasma frequency is 0.88 eV for the majority spin and 1.00 eV for the minority spin, which add in squares. In these sums the two spins have 0.33 and 0.76 states per eV and atom, with root-mean-square velocities of 1.77 and 1.31 × 10⁵ m/s. With one relaxation time, the current's spin polarisation is 12%, in favour of the minority spin.", "The remaining notes are on the crystal's structure and ground state.", "DFT often gives a metal weak moments that the real one lacks, so this one's may not be real."]}, "run_times": {"this_property": ["r²SCAN+rVV10 single point with band energies, 7 runs (14 atoms, 192 k-points, spin-polarised): from 32 s (bands at 27 k-points) to 3.6 min (bands at 320 k-points) on 16 vCPUs, summing to 12 min.", "BoltzTraP2, band interpolation and Boltzmann transport, 4 runs (14 atoms, 15 bands): from 4 s (27 irreducible k-points) to 6 s (349 irreducible k-points) on 4 vCPUs (Intel Xeon), summing to 20 s.", "Together these used 3.1 vCPU-hours."]}}